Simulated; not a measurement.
{"what": "the Si 2p and Ge 2p XPS lines at a defect", "defect": "interstitial H", "place": "2.7 Å into the Si from interface 1, the (001) interface of Ge under Si", "stack": "Ge on Si(001)", "series": ["XPS lines: interstitial H beside site 125 in a stack of Si₀.₇₅Ge₀.₂₅ on Si(001), and in stacks of the same bonding, by the alloy's share of Ge"], "model": "The clean cell has 240 atoms and is 12.2 × 12.2 Å in the plane. It repeats 17 Å of Ge and 16 Å of Si, with no vacuum. The cell is a coherent (001) superlattice of 17 Å of Ge and 16 Å of Si, with Si's r²SCAN lattice constant in the plane (a = 5.444 Å). The Ge is compressed by 4.1%. It was built from the ideal lattices, and r²SCAN relaxed its atoms and its period.", "method": "XPS binding energies by ΔSCF in VASP 6.6.1, with plane waves to 420 eV and PAW potentials, in the screened hybrid HSE06, the meta-GGA r²SCAN and the GGA PBEsol, each self-consistent. A binding energy is the total energy with one core electron taken from one atom, less the ground state's, with the atoms held. The valence electrons relax about the hole. The hole is spherical and has no spin, and the other core electrons are frozen, so there are no multiplets, spin–orbit splittings, satellites or widths. The structures were relaxed beforehand in our DFT code's HSE06. The runs have the one k-point (¼, ¼, ¼). The electron leaves the cell, and the hole's periodic images are removed by this study's own solution of Komsa and Pasquarello's model, with the layers' calculated optical permittivities. That leaves a lone hole at its nearest interface, with the thick layer on each side going on for ever, and with any layer of under 8.5 Å between them as it is. No layer has free carriers. The defect has the lowest form that a search found near its site, from starts that were built by rule or proposed by learned potentials. It's named as it was built, and its bonds show what it became. Only a few of the added and near atoms have a hole. Most near ones were picked for a bond to an added atom or for the largest change of their potential in our DFT code, so they aren't typical. Each charge has the spin that a search for lower electronic states found in our DFT code, and keeps it with the hole. Of the charges that stayed at the defect, those given are up to three that HSE06 has lowest as the Fermi level crosses the gap of Ge, with the one at its top, and the neutral one of a bare O vacancy. None under −4 was tried, and those over +4 only for some impurities and added protons. The defect's own images are removed by that model too, with static permittivities, and its cell is lined up with the clean stack at the far atoms. The PAW files are Ge_d_GW, H and Si_GW. VASP's warning from BRMIX comes once, as a charged cell's run starts from neutral atoms' densities, and is harmless there. Where mixing didn't settle, a run went on by direct minimisation, and any error from FEXCP is that first try's.", "known_errors": "Against measurements, this study's HSE06 values (r²SCAN's at metals) were off on average by 0.32 eV (28.4%) in 55 shifts of atoms at interfaces or defects (with the right sign in 50 of the 51 of 0.3 eV or more), 0.33 eV (12.1%) in 16 shifts between layers (with the right sign in 16 of the 16 of 0.3 eV or more) and 0.42 eV (42% of a typical shift of 1 eV) in 38 lines counted from another element's or from a metal's Fermi level. Our marks are 25% with nine right signs in ten for each of the first two groups, and 0.5 eV for the third. By those, the first misses. Without GeO₂'s values, whose miss led us to change Ge's PAW file, the first group was 0.29 eV (26.6%) off, and the first misses. 49 more measured values have no calculated one. A measured peak's assignment to a bonding is itself often inferred, and some were measured on another shell, as Ga's and Ge's 3d. Of the shifts in the first two groups, Si's 36 were 0.20 eV (10.8%) off; Ge's 5 were 0.70 eV (39%) off, too small. As a test of the frozen core, HSE06's shifts between gas molecules were set against all-electron ΔSCF in PySCF: Si 2p was, on average over 5 shifts, 0.26 eV (12%) too large; Ge 2p was, on average over 4 shifts, 0.04 eV (1%) too large. In r²SCAN, a cell of twice the area moved six shifts in three clean stacks by up to 0.04 eV (4% of a shift of 1 eV), and a 4 × 4 mesh of k-points by up to 0.01. A shift between two layers includes this model's interface dipole. Its error can only be judged from the band offsets, which have the functional's own error too. In our DFT code's HSE06 its barrier for holes from Ge into Si, as a mean over its interfaces, is 0.19 eV (24%) over the median of 2 laboratories' measurements. Over this study's defects the size checks average 0.02, 0.03 and 0.07 eV at charges 0, ±1 and ±2 (about 9, 3 and 6% of the initial-state changes), though far-reaching forms have none. At ±3 and ±4, where few have one, the correction for the defect's images averages 0.4 eV (25%). No higher charge has one, so those are the least sure. ", "conventions": "A shift is positive where the binding energy is higher, and counts from a layer's mean line in the clean stack: Si 2p from that of the Si and Ge 2p from that of the Ge. A mean line is that of the layer's regular inner atoms, with their mean initial state and the mean screening of up to three of them. A shift's initial-state part is that of the core's Kohn–Sham level in the ground state, and its final-state part is the rest, which comes from how the hole is screened. Each binding energy is calculated as a difference from the same line in a gas, and put on an absolute scale by the measured Si 2p at 107.3 eV in SiH₄ (as given in Ozaki, arXiv:1607.05544, 2016). A shift uses no measured value. The valence edge of Ge is its bulk's, at the layer's middle in the clean stack, in each functional's own bands, and a crystal's includes spin–orbit coupling. Its distance from this cell's last filled level is our DFT code's, with r²SCAN's for PBEsol. A measurement from the Fermi level is higher by that level's height over the edge. An IAO charge is an atom's charge in our DFT code's intrinsic atomic orbitals, in HSE06, without the hole. Atoms keep their numbers in the clean stack. A depth counts from the plane that divides two layers, which an interface's own atoms can lie on either side of. Interface 1 is the (001) interface of Ge under Si. Interface 2 is the (001) interface of Si under Ge. Added atoms follow the last. A change is an atom's binding energy with the defect, less its own in the clean stack. Places in Å count from the defect's centre, with z across the layers. A size check is what a cell of twice the area, relaxed again, would add to a line's initial-state part, going by the potential at that atom in our DFT code's HSE06. The values don't include it.", "mean_lines_of_the_clean_stack": [{"line": "Ge 2p", "layer": "Ge", "inner_atoms": 80, "of_which_a_hole_counts_in_the_mean": 1, "shift_eV": "the zero", "Ge 2p binding energy from the valence edge of Ge, less that of gaseous GeH₄ from the vacuum, eV": {"HSE06": -7.3, "r²SCAN": -7.19, "PBEsol": -6.96}, "standard_deviation_of_their_initial_state_shifts_in_PBEsol_eV": 0.0, "slope_of_the_layer's_initial_state_shifts_along_z_in_PBEsol_eV_per_nm": 0.0, "part of the line that is screening by the other layers, in the continuum model, eV": 0.0}, {"line": "Si 2p", "layer": "Si", "inner_atoms": 80, "of_which_a_hole_counts_in_the_mean": 1, "shift_eV": "the zero", "Si 2p binding energy from the valence edge of Ge, eV": {"HSE06": 100.07, "r²SCAN": 100.18, "PBEsol": 100.46}, "standard_deviation_of_their_initial_state_shifts_in_PBEsol_eV": 0.0, "slope_of_the_layer's_initial_state_shifts_along_z_in_PBEsol_eV_per_nm": 0.0, "part of the line that is screening by the other layers, in the continuum model, eV": -0.01}], "the_same_atoms_in_the_clean_stack": [{"atom": "Si126", "place": "0.7 Å into the Si from interface 1", "bonds_angstrom": {"Si136": 2.353, "Si133": 2.353, "Ge113": 2.383, "Ge116": 2.383}, "iao_charge": 0.04, "Si 2p shift, eV": {"HSE06": 0.01, "r²SCAN": 0.02, "PBEsol": 0.02}, "parts_of_PBEsol's_shift_eV": {"initial_state": 0.09, "final_state": -0.07}}, {"atom": "Ge113", "place": "0.7 Å into the Ge from interface 1", "bonds_angstrom": {"Si123": 2.383, "Si126": 2.383, "Ge106": 2.419, "Ge103": 2.42}, "iao_charge": -0.04, "Ge 2p shift, eV": {"HSE06": 0.0, "r²SCAN": 0.01, "PBEsol": 0.0}, "parts_of_PBEsol's_shift_eV": {"initial_state": -0.03, "final_state": 0.03}}], "with_the_defect": [{"charge": "−1", "net_spin_moment_mu_B": 0, "Fermi levels at which our DFT code's HSE06 has it lowest of the charges that stayed at the defect, in eV over the valence edge of Ge where that layer comes nearest, in a gap of 0.45 eV": [0.0, 0.45], "place": "1.9 Å into the Si from interface 1", "new_bonds_angstrom": {"Si126–H241": 1.65}, "atoms_with_a_hole": [{"atom": "Si126", "which": "bonded to the added H", "place": "1.0 Å into the Si from interface 1", "bonds_angstrom": {"H241": 1.653, "Si136": 2.333, "Si133": 2.333, "Ge116": 2.369, "Ge113": 2.569}, "iao_charge": 0.11, "Si 2p shift, eV": {"HSE06": -0.4, "r²SCAN": -0.39, "PBEsol": -0.35}, "parts_of_PBEsol's_shift_eV": {"initial_state": -0.32, "final_state": -0.03}, "change_eV": {"HSE06": -0.41, "r²SCAN": -0.41, "PBEsol": -0.37}, "parts_of_PBEsol's_change_eV": {"initial_state": -0.41, "final_state": 0.04}, "size_check_eV": 0.0}, {"atom": "Ge113", "which": "4.2 Å from the defect's centre", "place": "0.6 Å into the Ge from interface 1", "bonds_angstrom": {"Si123": 2.407, "Ge106": 2.438, "Ge103": 2.438, "Si126": 2.569}, "iao_charge": -0.14, "Ge 2p shift, eV": {"HSE06": -0.66, "r²SCAN": -0.63, "PBEsol": -0.55}, "parts_of_PBEsol's_shift_eV": {"initial_state": -0.53, "final_state": -0.02}, "change_eV": {"HSE06": -0.67, "r²SCAN": -0.64, "PBEsol": -0.55}, "parts_of_PBEsol's_change_eV": {"initial_state": -0.51, "final_state": -0.04}, "size_check_eV": -0.01}], "near_atoms_angstrom": {"H241": [0.0, 0.0, 0.0], "Si126": [1.3, 0.43, -0.93], "Si125": [-2.0, -0.66, -1.17], "Si141": [-0.8, 1.78, 1.54], "Si150": [0.43, -1.9, 1.54], "Si136": [1.03, 2.44, 0.22], "Si133": [2.29, -1.34, 0.22], "Ge116": [-0.23, -0.08, -2.66], "Si140": [-1.4, -2.49, 0.18], "Si131": [-2.62, 1.16, 0.18], "Si156": [-0.18, -0.06, 2.89], "Ge113": [3.27, 1.09, -2.43], "Si121": [0.42, 4.22, -1.17], "Si122": [2.87, -3.13, -1.17], "Si146": [2.87, 3.0, 1.55], "Si143": [4.1, -0.68, 1.55], "Ge101": [-0.81, 1.77, -4.08]}, "PBEsol's initial-state changes of the near atoms' lines, with no hole, eV": {"Si126 2p": -0.41, "Si125 2p": -0.28, "Si141 2p": -0.27, "Si150 2p": -0.27, "Si136 2p": -0.37, "Si133 2p": -0.37, "Ge116 2p": -0.35, "Si140 2p": -0.22, "Si131 2p": -0.22, "Si156 2p": -0.2, "Ge113 2p": -0.51, "Si121 2p": -0.18, "Si122 2p": -0.2, "Si146 2p": -0.2, "Si143 2p": -0.19, "Ge101 2p": -0.19}}], "agreement_of_the_functionals_on_the_changes": {"margin": 0.1, "all methods": {"on_each_atom's_sign": {"agree": 2, "disagree": 0}, "on_each_pair's_order": {"agree": 1, "disagree": 0}}, "r²SCAN against HSE06": {"on_each_atom's_sign": {"agree": 2, "disagree": 0}, "on_each_pair's_order": {"agree": 1, "disagree": 0}, "mean_difference": 0.015, "mean_absolute_difference_as_percent_of_the_mean_size": 2.8, "mean_absolute_difference_in_changes_between_atoms_as_percent_of_their_mean_size": 11.5}, "PBEsol against HSE06": {"on_each_atom's_sign": {"agree": 2, "disagree": 0}, "on_each_pair's_order": {"agree": 1, "disagree": 0}, "mean_difference": 0.08, "mean_absolute_difference_as_percent_of_the_mean_size": 14.8, "mean_absolute_difference_in_changes_between_atoms_as_percent_of_their_mean_size": 30.8}}, "median minutes for one hole on 32 CPUs, with each functional starting from the last one's orbitals": {"PBEsol": 11.8, "r²SCAN": 14.4, "HSE06": 94.7}, "run_times": ["single points of the ground state in VASP, in PBEsol, then r²SCAN, then HSE06, 2 runs (240 to 241 atoms): 6,223 to 8,670 s each on 32 vCPUs (AMD EPYC).", "single points with a core hole in VASP, in PBEsol, then r²SCAN, then HSE06, 6 runs (240 to 241 atoms): 5,392 to 9,321 s each on 32 vCPUs (AMD EPYC, Intel Xeon)."]}